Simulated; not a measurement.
{"formula": "BaMgIrO6", "space_group": "P312", "property": "magnetic ordering temperature, exchange couplings and magnons", "method": {"name": "r²SCAN fit to collinear orders' energies, with a classical Monte Carlo", "program": "The DFT code and UppASD 6.0.2", "known_error": "On insulators in our tests, it came within a quarter of the measured ordering temperature for 8 of 17, and was mostly too high."}, "notes": ["These values belong to the calculated collinear order, which may well not be the real one, and another order would have others.", "The couplings are from the energies of collinear orders, with the relaxed crystal held. 16 runs were made, in cells of up to 36 atoms. The k-meshes have 36 to 80 points.", "The Curie–Weiss temperature is much rougher than an ordering temperature, and can have the wrong sign where couplings compete.", "A coupling's neighbours are the number of such pairs that an atom of its first site has, on average.", "With the same couplings, quantum spins S would have mean-field and Curie–Weiss temperatures (S + 1)/S times as large as these classical ones.", "The values leave out spin–orbit coupling.", "The remaining notes are on the crystal's structure and ground state.", "With spin–orbit coupling a gap in r²SCAN is usually too narrow, so it needn't be nearer the real one than the gap without.", "The magnetic orders were compared without spin–orbit coupling, which is strong on Ir, and can change which is lowest.", "r²SCAN can choose the wrong magnetic order, or give one to a crystal that really has none."], "caution": "Some of these results are doubtful; see the notes after them.", "values": {"neel_temperature_K": null, "mean_field_temperature_K": null, "curie_weiss_temperature_K": -47, "model_keeps_the_order": null, "magnon_bandwidth_meV": null, "mean_spins_with_what_they_induce_μB": {"Ir": 1.0}, "chief_couplings": [{"pair": "Ir–Ir", "distance_Å": 5.27, "neighbours": 6, "spins": "67% opposed", "J_meV": -0.21}, {"pair": "Ir–Ir", "distance_Å": 5.58, "neighbours": 2, "spins": "opposed", "J_meV": -5.43}]}, "structure": {"cell": {"a": 5.275, "c": 5.582}, "sites": [["Ba", "1a", 0, 0, 0], ["Mg", "1d", "1/3", "2/3", 0.5], ["Ir", "1f", "2/3", "1/3", 0.5], ["O", "6l", 0.4047, 0.0252, 0.6942]], "relaxed_in": "r²SCAN", "starting_structure": "a calculated one from the Alexandria database"}, "ground_state": {"method": "r²SCAN", "program": "dft", "energy_above_hull_meV_per_atom": 162, "magnetic_order": "antiferromagnetic"}, "notes_on_the_results": {"notes": ["They are fitted to E = −Σ J e·e over pairs of unit vectors, so a positive J favours parallel spins. There are 5 couplings, out to 9.1 Å, which take in those of longer bonds. Of the couplings, 3 are too small to tell from none, and taken as none. The fit misses the energies by 0.37 meV per spin, where those energies span 12 meV per spin. So large a misfit could hide weak couplings that matter, so the results are rough.", "All of one atom's couplings add up to: Ir +11.3 meV. In such a sum each counts as positive where it favours this order. In the model, parallel spins lie 12 meV per spin above this order, with the structure held.", "Cooled in UppASD, the model ends in a spiral or canted state, 0.11 meV per spin below this order. That gain is 1.8% of the cooled state's energy. In that state the Ir–Ir pairs at 5.27 Å that are parallel in this order have a mean cosine of −0.50, and the Ir–Ir pairs at 5.27 Å that are opposed in this order have a mean cosine of −0.50. The gain is under twice what the fit misses its own energies by, so it doesn't show which state is really lower.", "In a classical Monte Carlo (UppASD) the cooled state orders at 12 K, against 45 K in mean field. Since that state isn't the collinear order that was calculated, neither of its temperatures is given as a value.", "The remaining notes are on the crystal's structure and ground state.", "Without a U, the gap in r²SCAN of a compound with moments on an open d shell can be several times too narrow."]}, "run_times": {"this_property": ["r²SCAN single point, 14 runs (spin-polarised): from 14 s (18 atoms, 80 k-points) to 63 s (36 atoms, 45 k-points) on 16 vCPUs (Intel Xeon), summing to 7.5 min.", "r²SCAN single point, 2 runs (18 atoms, 75 k-points, spin-polarised): 12 to 13 s each on 4 vCPUs (AMD EPYC).", "UppASD, classical Heisenberg Monte Carlo temperature scan with the model's ground state (2 spins and 8 couplings per cell, supercells of some thousands of spins): 23 s on 16 vCPUs (Intel Xeon).", "Together these used 2.1 vCPU-hours."]}}